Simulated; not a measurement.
{"formula": "C4H16Cl6N2Sn", "space_group": "Pnnm", "property": "band gap", "method": {"name": "HSE06, without phonons or spin–orbit coupling, but for the values that name the coupling", "program": "dft", "known_error": "In our tests on crystals of molecules or rare-gas atoms, HSE06's gap was 2 to 4.6 eV narrower than our G₀W₀'s and 3.8 narrower than one measured band gap, though 0.3 above one edge of absorption."}, "notes": ["The change that spin–orbit coupling makes to the gap is from HSE06 made self-consistent with it."], "values": {"band_gap_eV": 4.28, "gap_type": "direct", "valence_top_at": "Γ", "conduction_bottom_at": "Γ", "least_direct_gap_eV": 4.28, "band_gap_with_spin_orbit_eV": 4.27, "least_direct_gap_with_spin_orbit_eV": 4.27}, "structure": {"cell": {"a": 7.215, "b": 14.183, "c": 7.103}, "sites": [["N", "4g", 0.3192, 0.3658, 0], ["H", "4g", 0.0551, 0.4281, 0], ["H", "4g", 0.4374, 0.7148, 0], ["H", "8h", 0.0726, 0.3195, 0.1255], ["H", "8h", 0.1396, 0.9045, 0.3852], ["H", "8h", 0.1285, 0.7345, 0.3751], ["Sn", "2a", 0, 0, 0], ["C", "4g", 0.1144, 0.3578, 0], ["C", "4g", 0.4141, 0.2731, 0], ["Cl", "4g", 0.1791, 0.8534, 0], ["Cl", "8h", 0.2013, 0.0637, 0.2467]], "relaxed_in": "r²SCAN+rVV10", "starting_structure": "a calculated one from the Materials Project"}, "ground_state": {"method": "r²SCAN+rVV10", "program": "dft", "energy_above_hull_meV_per_atom": 66, "band_gap_eV": 3.39, "band_gap_with_spin_orbit_eV": 3.39, "magnetic_order": "none"}, "run_times": {"this_property": ["HSE06 single point with band energies (58 atoms, 8 k-points, bands at 4 k-points): 27 s on 32 vCPUs (Intel Xeon).", "HSE06 single point (58 atoms, 8 k-points): 24 s on 32 vCPUs (Intel Xeon).", "HSE06+SOC single point (58 atoms, 8 k-points): 69 s on 32 vCPUs (AMD EPYC).", "Together these used 64 vCPU-minutes."]}}